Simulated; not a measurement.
{"step": "CHNH* → HCN* + H*", "face": "PtSi(011)", "about": "Part of a network of reactions for the thermal atomic layer deposition of PtSi on itself. The slab was cut from the crystal at rev-vdW-DF2's lattice (a = 5.657, b = 3.626, c = 5.967 Å), and is 8.2 Å thick, with its lowest 50% of atoms held and Si outermost. In rev-vdW-DF2 it had the lowest surface energy of 37 endings of 9 low-index faces that aren't polar, each in its smallest cell, at chemical potentials midway between those of the film's equilibria with its two neighbouring solids. In rev-vdW-DF2's tests of this slab with Cl, CO and an adatom, a finer k-mesh than the energies' moved an energy of adsorption by up to 0.02 eV (1.4%), and more held layers by 0.11 eV (9.7%), where the percentages are of those energies' mean size.", "method": "Plane-wave PAW DFT in our DFT code. rev-vdW-DF2 made the structures and vibrations, from starts that learned potentials proposed, and r²SCAN+rVV10, optB88-vdW and RPBE are single points on those structures. optB88-vdW is close kin to rev-vdW-DF2, so their agreement shows little, and RPBE has no dispersion, so it binds large fragments too weakly. A star marks what is adsorbed. Each fragment is alone in its cell on a clean face, where a film that grows is crowded and rough. Energies are electronic, with no zero-point energy unless they say so. The slab is Pt48Si48, with its lowest 48 atoms held, in a cell of 1.58 nm² by 25 Å, with a dipole correction. Its k-mesh is 2×2 shifted for structures and 2×2 shifted for energies, which are extrapolated from a Gaussian smearing of 0.2 eV. Each energy had a search for lower electronic states. rev-vdW-DF2's also tested for a magnet, and the other methods have spin only where it found one. Wavenumbers are with the slab held still, so by the reduced mass the stretch of a bond to one of its atoms is too low, by up to about half where that atom is much the lighter. Reactants and products are each at their lowest found, and apart, from runs that aren't among those timed here. Atoms count as bonded within 1.22 times the sum of their covalent radii plus 0.1 Å, and hollows of different stacking aren't told apart.", "search": "The learned potential PET-MAD began 18 scans and 40 guesses with the bonds half made, and refined the lowest, which it also tried at 24 other places. Another learned potential climbed from 32 copies of the lowest tops. DFT tried 2 of the lowest paths, and a lower one may exist. Moves between sites and conformers are taken to be faster than the step. One calculator jumped between all these structures, which is the likely cause of any warning on its trajectory's energy.", "known_errors": ["Against 15 barriers of small molecules on Ru, Rh, Ir and NiAl, derived from measurements (three are those of functionals that match molecular beams, one of them RPBE), the mean absolute error was 0.41 eV (46% of the mean size) in rev-vdW-DF2, 0.50 (55%) in r²SCAN+rVV10, 0.35 (39%) in optB88-vdW and 0.16 (18%) in RPBE. On average rev-vdW-DF2 put the 7 from the gas 0.56 eV (77%) too low, the 5 splittings on the surface 0.29 eV (31%) too low and the 3 recombinations 0.28 eV (22%) too high. In rev-vdW-DF2, 29 differences between them of over 0.2 eV (0.87 on average) were 58% off, and 86% had the right sign. So rev-vdW-DF2 missed our pass mark (0.2 eV and 25%, with differences under 50% off and 85% right in sign). RPBE met it. Trends between faces are barely tested. No measured case had a halogen, a precursor or a large ligand, or was on Mo or a silicide.", "A random 162 steps were searched again on PET-MAD alone, about three times as hard and from another seed. In rev-vdW-DF2 its top was over 0.1 eV lower (about 14% of a typical barrier) in 24, and that much higher in 11. Only 10 of the lower ones were converged saddles that lead to the products, and those were at most 0.5 eV lower.", "As a test of the program alone, VASP made r²SCAN+rVV10 single points on the same structures for 1099 steps of smaller fragments without spin. Its barriers differed from our DFT code's by a mean 0.004 eV (0.6% of their mean size), and by at most 0.03."], "outcome": "The top is a saddle that was converged on DFT's forces, with a negative curvature along its mode. DFT relaxations from its two sides gave the structures before and after it. Those could stop at 0.05 eV/Å, so either may be a shelf and no true minimum.", "top_above_the_reactants_eV": {"rev-vdW-DF2": 1.44, "r²SCAN+rVV10": 1.59, "optB88-vdW": 1.36, "RPBE": 1.19, "range": "0.40 eV, 29% of their mean size (0.23 eV without RPBE)"}, "reaction_energy_eV": {"rev-vdW-DF2": -0.03, "r²SCAN+rVV10": -0.11, "optB88-vdW": -0.11, "RPBE": -0.22, "range": "0.19 eV, 162% of their mean size (0.08 eV without RPBE)", "signs": "too near zero to tell"}, "rates": {"about": "By transition-state theory, at kT/h over the highest in free energy of the top and the two sides, with no tunnelling, diffusion or count of equivalent paths. Where two fragments meet, a constant is per site, and is to be multiplied by both coverages. The adsorbate's atoms vibrate harmonically on a rigid slab, with imaginary modes and those under 50 cm⁻¹ raised to that, which understates the entropy of what is loosely bound.", "°C": [200, 300, 400], "forward": {"rev-vdW-DF2_zero_point_change_to_the_top_eV": -0.21, "rev-vdW-DF2_prefactor_over_the_top_at_300_°C_per_s": "7.6e+13", "log10_rate_constant_per_s": {"rev-vdW-DF2": [0.7, 3.1, 4.8], "r²SCAN+rVV10": [-0.9, 1.8, 3.7], "optB88-vdW": [1.6, 3.8, 5.4], "RPBE": [3.4, 5.3, 6.7], "range": [4.3, 3.5, 3.0], "range_without_RPBE": [2.5, 2.0, 1.7]}}, "backward": {"rev-vdW-DF2_zero_point_change_to_the_top_eV": -0.11, "rev-vdW-DF2_prefactor_over_the_top_at_300_°C_per_s": "4.7e+13", "log10_rate_constant_per_s": {"rev-vdW-DF2": [-1.0, 1.7, 3.5], "r²SCAN+rVV10": [-3.4, -0.3, 1.8], "optB88-vdW": [-1.0, 1.7, 3.5], "RPBE": [-0.3, 2.2, 4.0], "range": [3.1, 2.5, 2.2], "range_without_RPBE": [2.4, 2.0, 1.7]}}}, "in_rev-vdW-DF2": {"apart": {"CHNH*": "C to 1 Pt and 1 Si; N to 1 Si", "HCN*": "C to 1 Si; N to 1 Si", "H*": "H to 1 Si"}, "along_the_path": {"before": {"eV_against_the_top_on_the_structures_mesh": -1.16, "parting_N3–H4_Å": 1.04, "bonded": "C to 1 Si"}, "top": {"eV_against_the_top_on_the_structures_mesh": 0.0, "parting_N3–H4_Å": 1.78, "bonded": "C to 1 Si; H to 1 Si"}, "after": {"eV_against_the_top_on_the_structures_mesh": -0.3, "parting_N3–H4_Å": 3.43, "bonded": "C to 1 Si; H to 1 Si"}}, "at_the_top": {"bonds_to_the_slab_Å": {"C1–Si(s)": [2.06], "H4–Si(s)": [1.57]}, "own_bonds_Å": {"C1–H2": 1.11, "C1–N3": 1.22}, "bader_charge_e": -0.9, "bader_charges_e": {"C1": 0.33, "H2": 0.12, "N3": -0.96, "H4": -0.39}, "work_function_eV": {"clean": 5.07, "with_it": 5.13}, "largest_move_of_a_slab_atom_Å": 0.11, "wavenumbers_cm-1": "575i 69 158 170 313 436 639 710 964 1498 1724 2902", "structure_Å": "C1 0.00 0.00 1.97; H2 -0.72 -0.64 2.51; N3 0.80 0.76 2.49; H4 1.91 1.66 1.42; Si(s) -0.20 -0.32 -0.06; Si(s) 2.18 2.15 -0.05"}}, "run_times": ["a search for a fragment's poses with the learned potential PET-MAD (100 atoms): 224 s on 16 vCPUs (Intel Xeon).", "a search for a step's saddles with the learned potential PET-MAD (100 atoms): 1,415 s on 16 vCPUs (AMD EPYC).", "rev-vdW-DF2 search for a saddle and its ends in our DFT code, with the learned potential PET-MAD choosing the steps (100 atoms): 1,232 s on 16 vCPUs (Intel Xeon).", "rev-vdW-DF2 relaxation of a slab in our DFT code (96 atoms): 43 s on 16 vCPUs (AMD EPYC).", "rev-vdW-DF2 single point on a slab in our DFT code, with a search for lower electronic states, 3 runs (96 to 100 atoms): 25 to 643 s each on 16 vCPUs (AMD EPYC, Intel Xeon).", "r²SCAN+rVV10 single point on a slab in our DFT code, with a search for lower electronic states, 2 runs (96 to 100 atoms): 137 to 243 s each on 16 vCPUs (AMD EPYC, Intel Xeon).", "optB88-vdW single point on a slab in our DFT code, with a search for lower electronic states, 2 runs (96 to 100 atoms): 42 to 60 s each on 16 vCPUs (AMD EPYC).", "RPBE single point on a slab in our DFT code, with a search for lower electronic states, 2 runs (96 to 100 atoms): 25 to 117 s each on 16 vCPUs (AMD EPYC, Intel Xeon).", "searches for saddles and their ends with a learned potential, and not DFT (100 atoms): 10 s on one shared H100.", "rev-vdW-DF2 force constants of an adsorbate by finite differences in our DFT code (100 atoms): 792 s on 16 vCPUs (Intel Xeon)."]}